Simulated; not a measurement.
{"formula": "BaGdCuFeO5", "space_group": "P4mm", "property": "effective masses", "method": {"name": "r²SCAN+U without spin–orbit coupling or phonons, as the bare bands' conductivity masses, averaged over each edge's carriers at 300 K", "program": "The DFT code and BoltzTraP2 26.3.1", "known_error": "We have no test on magnets, whose masses depend strongly on the functional and the U."}, "notes": ["A carrier's mass is the harmonic mean over directions.", "The distance to the next band is the least at one k-point, among the states within 0.1 eV of the edge.", "Spin–orbit coupling on its heavy atoms can change the masses markedly.", "The moments are held in their order, which a real crystal may have lost at 300 K. Another order, even of nearly the same energy, can halve or double a heavy mass.", "Values are capped at 50 mₑ. A heavier mass is only rough, and the interpolation's noise can make it far too light.", "These masses can depend strongly on the U, and with the same U two codes differed by a quarter in one of our tests. Real carriers in such a crystal may hop as small polarons, which are left out.", "The remaining notes are on the crystal's structure and ground state.", "r²SCAN+U can choose the wrong magnetic order, or give one to a crystal that really has none."], "caution": "Some of these results are doubtful; see the notes after them.", "structure": {"cell": {"a": 3.88, "c": 7.786}, "sites": [["Ba", "1a", 0, 0, 0], ["Gd", "1a", 0, 0, 0.4693], ["Cu", "1b", 0.5, 0.5, 0.2561], ["Fe", "1b", 0.5, 0.5, 0.7163], ["O", "1b", 0.5, 0.5, 0.9536], ["O", "2c", 0.5, 0, 0.2789], ["O", "2c", 0.5, 0, 0.6516]], "relaxed_in": "r²SCAN+U (U = 2.5 eV on Fe)", "starting_structure": "a calculated one from the Alexandria database"}, "values": {"electron_mass_mₑ": 0.99, "electron_masses_by_direction_mₑ": {"in the ab plane": 0.66, "along c": "over 50"}, "electron_density_of_states_mass_mₑ": 2.3, "effective_density_of_conduction_states_at_300_K_per_cm3": 8.6e+19, "distance_to_the_next_conduction_band_of_its_spin_eV": 1.78, "hole_mass_mₑ": 0.6, "hole_masses_by_direction_mₑ": {"in the ab plane": 0.4, "along c": "over 50"}, "hole_density_of_states_mass_mₑ": 2.5, "effective_density_of_valence_states_at_300_K_per_cm3": 9.9e+19, "distance_to_the_next_valence_band_of_its_spin_eV": 0.62}, "ground_state": {"method": "r²SCAN+U", "program": "dft", "energy_above_hull_meV_per_atom": 0, "magnetic_order": "antiferromagnetic"}, "notes_on_the_results": {"notes": ["Electrons: 0.66 mₑ in the ab plane and 570 along c, with a harmonic mean of 0.99. Their density-of-states mass, with all bands and valleys, is 2.28 mₑ. At the edge's own wavevector, the next band of its spin lies 1.90 eV higher. Among the states within 0.1 eV of the edge, that vertical distance falls to about 1.78 eV.", "Holes: 0.40 mₑ in the ab plane and 1100 along c, with a harmonic mean of 0.60. Their density-of-states mass, with all bands and valleys, is 2.50 mₑ. At the edge's own wavevector, the next band of its spin lies 0.73 eV lower. Among the states within 0.1 eV of the edge, that vertical distance falls to about 0.62 eV.", "The gap of these bands, 0.45 eV, is well under HSE06's, 2.69, but HSE06 can overstate the gaps of such compounds, so either may be the nearer.", "The real crystal may be a metal, without these band edges.", "The magnetic cell is twice as large as the crystal's primitive cell. That folds the bands, so the next band can be the same one, brought from another wavevector.", "The remaining notes are on the crystal's structure and ground state.", "The crystal has moments on Cu, which has no U, and in our tests on such compounds the gap in r²SCAN+U was typically a third of HSE06's."]}, "run_times": {"this_property": ["r²SCAN+U single point with band energies, 6 runs (18 atoms, 200 k-points, spin-polarised): from 30 s (bands at 48 k-points) to 2.4 min (bands at 320 k-points) on 16 vCPUs (Intel Xeon), summing to 9.7 min.", "BoltzTraP2, band interpolation and Boltzmann transport (18 atoms, 4 bands, 725 irreducible k-points): 21 s on 4 vCPUs (AMD EPYC).", "Together these used 2.6 vCPU-hours."]}}